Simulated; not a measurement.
{"material": "amorphous Co₈₃Zr₁₇", "nominal_atomic_percent": {"Co": 83.0, "Zr": 17.0}, "how_its_cells_were_made": "The learned potential PET-OMat-S 1.0 cooled 4 melts of about 100 atoms (starting temperature 1600 to 1800 K) at 13 to 14 K/ps, with its pressure corrected to DFT's, to 45% of their starting temperature, and then to 300 K in a few ps. VASP, in r²SCAN at one k-point, with collinear spin from a ferromagnetic start, then relaxed each glass's atoms and volume at 0 K. So fast a quench leaves more disorder than a real glass has, and the composition may really crystallise or unmix.", "cell": "Number 2 of 3. One cell's values scatter about the glass's.", "atoms_in_the_cell": {"Co": 84, "Zr": 17}, "structure": {"method": "A learned potential's quench, relaxed in r²SCAN by VASP.", "cubic_cell_side_angstrom": 10.878, "positions_angstrom": {"Co": [[7.73, 3.79, 3.48], [0.39, 5.36, 9.51], [2.16, 7.52, 6.79], [2.98, 2.33, 10.07], [5.57, 10.43, 1.75], [4.25, 6.34, 7.37], [10.0, 3.97, 0.13], [7.17, 0.27, 6.92], [3.99, 9.67, 6.6], [1.47, 10.68, 2.33], [7.24, 6.88, 0.85], [9.35, 6.3, 10.56], [8.06, 4.03, 7.26], [0.22, 7.49, 8.28], [10.64, 3.5, 7.65], [9.81, 7.3, 1.92], [1.41, 3.4, 5.83], [8.83, 1.89, 7.06], [9.05, 2.79, 9.3], [10.05, 1.42, 0.2], [3.69, 8.62, 8.59], [0.77, 2.96, 9.73], [5.41, 4.18, 7.86], [7.07, 7.39, 5.46], [0.74, 1.91, 3.96], [10.62, 9.73, 0.92], [6.71, 9.26, 10.87], [3.97, 3.18, 1.46], [0.3, 5.44, 1.52], [5.83, 8.21, 7.57], [9.25, 5.63, 8.35], [8.64, 9.54, 5.15], [8.16, 2.62, 1.07], [1.88, 1.88, 7.89], [6.52, 0.09, 3.85], [10.56, 1.12, 8.58], [0.45, 7.47, 10.77], [1.94, 9.27, 10.59], [2.96, 7.22, 0.59], [6.81, 6.09, 7.52], [3.57, 7.2, 2.99], [1.17, 0.55, 10.25], [6.28, 9.52, 5.65], [0.71, 4.35, 3.76], [8.93, 8.57, 10.79], [3.3, 0.03, 9.29], [9.9, 3.11, 2.54], [8.12, 5.32, 5.44], [9.7, 3.46, 5.2], [9.57, 5.38, 3.52], [9.7, 10.58, 6.92], [8.51, 5.07, 1.56], [10.48, 9.12, 3.34], [5.68, 5.13, 5.64], [9.19, 7.37, 4.49], [2.49, 5.16, 2.35], [6.35, 2.04, 2.61], [7.4, 7.39, 9.4], [4.54, 5.54, 1.28], [0.12, 1.58, 6.26], [4.39, 9.45, 10.69], [10.51, 9.52, 9.35], [0.04, 8.47, 5.79], [0.75, 6.82, 3.8], [6.26, 4.06, 1.39], [2.43, 4.9, 10.85], [4.65, 7.64, 5.44], [6.84, 2.21, 8.49], [3.2, 0.54, 0.73], [4.77, 0.51, 5.4], [1.31, 8.14, 1.98], [7.91, 0.34, 1.37], [5.75, 10.18, 8.79], [4.7, 3.9, 10.06], [4.95, 3.95, 3.53], [2.49, 1.18, 5.61], [2.76, 3.24, 3.83], [3.92, 3.28, 5.92], [5.27, 7.94, 1.47], [2.29, 6.95, 9.18], [10.21, 0.64, 2.35], [5.06, 9.03, 3.64], [0.22, 10.68, 4.84], [3.38, 9.35, 1.91]], "Zr": [[3.01, 5.64, 5.01], [2.35, 9.09, 4.5], [4.98, 6.7, 9.84], [6.35, 6.18, 3.31], [1.4, 2.62, 1.43], [8.82, 1.12, 4.29], [6.48, 2.63, 5.53], [7.84, 8.97, 2.63], [4.47, 1.52, 7.75], [3.88, 1.08, 3.16], [8.27, 0.1, 9.47], [2.57, 4.44, 8.13], [8.74, 8.2, 7.43], [5.63, 1.51, 10.86], [7.27, 4.56, 9.94], [10.8, 5.77, 6.2], [1.47, 10.07, 7.55]]}}, "density": {"method": "The volume that VASP's r²SCAN gave after the learned potential's quench.", "known_error": "Against 31 measured amorphous metals it was 3% high on average, and its root-mean-square error in a change was 9%.", "g_per_cm3": 8.39}}